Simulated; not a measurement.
{"property": "energy of a planar fault in a random alloy", "host": "Al", "host_structure": "fcc", "alloy": "Al(1−x)Ga(x) at x = 0.083", "fault": "intrinsic stacking fault on (1 1 1)", "series": ["The intrinsic stacking fault on (1 1 1) in fcc Al(1−x)Ga(x)", "The intrinsic stacking fault on (1 1 1) in fcc Al with a guest on a twelfth of the sites of Al"], "definition": "The energy is the excess over the same cell before it slips, for each unit of area. It's the mean over six planes, each slipped in turn, with no atoms changing places, and so with no segregation. The alloy is taken as random, in the host's structure, and needn't be stable so.", "method": "r²SCAN, with plane waves and PAW, in a leaning periodic cell of 72 atoms with no vacuum, and one fault in its 14 Å. The cell is a special quasirandom one of our own making, with as many guests in each plane, annealed so that their pairs, and the changes in those on slipping, are near a random alloy's. Its volume and atoms were relaxed. After each slip the atoms and the cell's height relaxed again. The plane waves faded out smoothly about a cutoff of 360 eV, with Gaussian smearing of 0.2 eV, and energies are taken to zero width. It was relaxed on 4×4×3 k-points, and its energy is on 9×9×6. The DFT code's search for lower electronic states ran on each final structure, on the coarser mesh, and included magnetic ones. PBEsol and RPBE repeated every slip as single points on r²SCAN's structures, at 300 and 300 eV. The structures were scaled by 1.005 for PBEsol and 1.018 for RPBE, which brings the pure host to that functional's own volume. There is no spin–orbit coupling, and no vibration or temperature. r²SCAN took 3 such cells, from different seeds, and the energy is their mean. The other methods took the first alone, and add r²SCAN's change from that to the mean. The details below are the first's.", "known_errors": "The changes from the pure host missed their check against six measured alloys, of Cu, Ag, Ni and Ge. All fell, as measured, but five fell too far, and the median error was 91% (19 mJ/m²). In Cu that can take the energy below zero, where the measured ones stay positive. The one semiconductor was GeSi, whose measured change is within its own error. Real alloys needn't be random. Denser k-meshes moved three metallic alloys' energies by about 2 mJ/m² or less, which is up to a third of a small one. Six pure metals in this short cell were within 3 mJ/m² of their own records, which is 16% for Ag. Dilute cells from different seeds can be alike, and then understate the error. ", "fault_energy_mJ_per_m2": {"r2SCAN": 149, "PBEsol": 116, "RPBE": 106}, "agreement": "The methods agree on the sign. They span 43, or 35% of their mean size.", "by_cell_r2SCAN_mJ_per_m2": [149, 149, 149], "by_slip_mJ_per_m2": {"r2SCAN": [149, 151, 151, 145, 149, 150], "PBEsol": [116, 117, 117, 113, 116, 117], "RPBE": [106, 108, 107, 103, 106, 106]}, "standard_deviation_of_single_slips_r2SCAN_mJ_per_m2": 2.0, "at_the_fault_r2SCAN": {"on_the_coarser_mesh_mJ_per_m2": 115, "expansion_along_the_normal_ang": 0.06, "bonds_across_a_plane": {"Al–Al": {"count": 30.3, "mean_ang": 2.852}, "Al–Ga": {"count": 5.3, "mean_ang": 2.87}, "Ga–Ga": {"count": 0.3, "mean_ang": 2.926}}}, "before_the_slip_r2SCAN": {"a_ang": 4.001, "a_over_the_host's": 1.0016, "bonds_in_the_cell": {"Al–Al": {"count": 362.0, "mean_ang": 2.828}, "Al–Ga": {"count": 68.0, "mean_ang": 2.837}, "Ga–Ga": {"count": 2.0, "mean_ang": 2.862}}, "cell_ang": [[8.488, -4.9, 0.0], [0.0, 9.801, 0.0], [0.0, 0.0, 13.861]], "atoms_ang": ["Al 1.412 0.815 1.157", "Al 2.822 3.267 1.155", "Al 4.236 0.829 1.160", "Al 5.660 3.269 1.154", "Al 7.080 0.828 1.158", "Al 0.008 8.167 1.155", "Al 1.417 5.714 1.156", "Al 2.830 -1.635 1.157", "Al 4.238 5.705 1.149", "Ga 5.657 -1.633 1.154", "Al 7.079 -4.095 1.150", "Al -0.001 3.266 1.156", "Al 2.821 1.628 3.457", "Al 4.243 4.072 3.459", "Al 5.666 1.621 3.454", "Al 7.074 4.067 3.465", "Al 0.009 6.530 3.462", "Al 1.408 -0.818 3.465", "Al 2.828 6.537 3.465", "Al 4.236 -0.810 3.474", "Ga 5.658 -3.280 3.492", "Al 7.085 -0.813 3.473", "Al -0.001 1.634 3.465", "Al 1.423 4.083 3.465", "Al -0.006 0.005 5.774", "Al 1.415 2.451 5.772", "Al 2.817 -0.009 5.773", "Ga 4.253 2.433 5.772", "Al 5.662 -0.021 5.766", "Al 7.083 2.449 5.764", "Al 0.015 4.897 5.768", "Al 1.410 7.352 5.776", "Al 2.836 4.907 5.775", "Al 4.235 -2.449 5.789", "Al 5.662 4.898 5.788", "Al 7.083 -2.447 5.790", "Al 1.415 0.817 8.077", "Al 2.830 3.273 8.087", "Al 4.239 0.808 8.084", "Al 5.654 3.277 8.095", "Ga 7.072 0.819 8.074", "Al 0.000 8.178 8.085", "Al 1.421 5.722 8.085", "Al 2.824 -1.632 8.086", "Al 4.242 5.718 8.088", "Al 5.657 -1.645 8.085", "Al 7.075 -4.084 8.089", "Al 0.012 3.261 8.087", "Ga 2.832 1.633 10.407", "Al 4.243 4.098 10.400", "Al 5.661 1.648 10.391", "Al 7.075 4.087 10.397", "Al -0.003 6.537 10.404", "Al 1.413 -0.825 10.396", "Al 2.825 6.535 10.394", "Al 4.246 -0.826 10.382", "Al 5.660 -3.265 10.393", "Al 7.075 -0.819 10.389", "Al -0.002 1.632 10.395", "Al 1.405 4.092 10.396", "Al 0.008 0.003 12.704", "Al 1.407 2.452 12.714", "Al 2.825 -0.008 12.716", "Al 4.241 2.474 12.716", "Ga 5.648 0.027 12.682", "Al 7.080 2.469 12.709", "Al -0.005 4.901 12.709", "Al 1.415 7.346 12.707", "Al 2.820 4.900 12.704", "Al 4.237 -2.459 12.695", "Al 5.662 4.910 12.705", "Al 7.075 -2.452 12.696"]}, "run_times": ["r²SCAN relaxation of the perfect crystal, in the DFT code (1 atoms): 9 s on 8 vCPUs (AMD EPYC).", "r²SCAN relaxation and single point of the perfect alloy, in the DFT code, 3 runs (72 atoms): 255 to 420 s each on 16 vCPUs (AMD EPYC).", "r²SCAN relaxation and single point of the alloy, slipped on one plane, in the DFT code, 18 runs (72 atoms): 221 to 477 s each on 16 vCPUs (AMD EPYC).", "PBEsol search for the perfect crystal's volume, in the DFT code (1 atoms): 4 s on 8 vCPUs (AMD EPYC).", "PBEsol single points on r²SCAN's structures, in the DFT code, 7 runs (72 atoms): 113 to 134 s each on 16 vCPUs (AMD EPYC).", "RPBE search for the perfect crystal's volume, in the DFT code (1 atoms): 5 s on 8 vCPUs (AMD EPYC).", "RPBE single points on r²SCAN's structures, in the DFT code, 7 runs (72 atoms): 109 to 119 s each on 16 vCPUs (AMD EPYC)."]}